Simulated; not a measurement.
{"formula": "Cs2MnPo2S6", "space_group": "P6_3/mcm", "property": "relaxed structure and formation energy", "method": {"name": "r²SCAN+rVV10", "program": "our DFT code", "known_error": "On compounds with a large volume per atom in our tests, it missed measured formation enthalpies by 0.06 eV per atom and volumes by 1.7% on average."}, "notes": ["DFT took every step of the relaxation. No distortion of lower symmetry was looked for, except any that an order of spins or orbitals brings, so the crystal may be unstable against one.", "The values with spin–orbit coupling rest on a further run, with no atom moved and the spins started along c. All the others leave it out. In our tests on six compounds, our DFT code and VASP differed by 0.01 eV per atom on average in the coupling's effect on the formation energy.", "The hull is built from a list of measured and predicted phases of these elements, in the same method. Most of those were relaxed by a learned potential and then loosely by DFT, which in a few left the potential's cell as it was.", "In our tests the cohesive energies of 22 transition metals missed by 0.4 eV per atom on average, and a compound carries its elements' errors in proportion.", "Without spin–orbit coupling, which lowers free atoms of Tl, Pb, Bi and Po, the cohesive energy is too high.", "The density takes Po's mass number as 209.", "Nearly all the compounds of Po from which the hull is built are copies of like elements' compounds, so a missing competing phase is likelier than usual.", "Polonium has no stable isotope, so this crystal is radioactive.", "Its two gaps alone don't show whether spin–orbit coupling has inverted the bands.", "Without spin–orbit coupling, the gap in r²SCAN+rVV10 of a compound of Pb, Bi or Po can be far wider than the real one, as it is in PbTe and Bi₂Te₃.", "With spin–orbit coupling a gap in r²SCAN+rVV10 is usually too narrow, unless the bands are inverted, so it needn't be nearer the real one than the gap without.", "r²SCAN+rVV10 can choose the wrong magnetic order, or give one to a crystal that really has none."], "caution": "Some of these results are doubtful; see the notes after them.", "values": {"formation_energy_eV_per_atom": -0.727, "energy_above_hull_meV_per_atom": 0, "cohesive_energy_eV_per_atom": 3.31, "band_gap_eV": 1.03, "gap_is_direct": false, "least_direct_gap_eV": 1.06, "density_g_per_cm3": 4.72, "volume_Å3_per_atom": 29.76, "magnetic_order": "ferromagnetic", "kind_of_order_is_decided_in_this_method": false, "net_moment_μB_per_formula_unit": 5.0, "formation_energy_with_spin_orbit_eV_per_atom": -0.65, "band_gap_with_spin_orbit_eV": 0.49, "dimensions_of_bonding": 3, "is_polar": false, "nearest_neighbours_Å": {"Mn–S": 2.62, "Po–S": 2.74, "Cs–S": 3.51}, "neighbours": {"Cs": "6 S at 3.51 Å [distorted CsS₆ trigonal prism]", "Mn": "6 S at 2.62 Å [MnS₆ octahedron]", "Po": "6 S at 2.74 Å [PoS₆ octahedron, angles 84 to 93°]", "S": "1 Mn at 2.62 Å, 2 Po at 2.74 Å and 2 Cs at 3.51 Å"}, "shortest_distances_of_other_pairs_Å": {"Cs–Cs": 3.9, "Mn–Po": 3.9, "Po–Po": 3.9}, "lowest_mixture_of_other_formulas": [{"formula": "CsPoS3", "space_group": "P2_1/c", "share_of_atoms": 0.682, "formation_energy_eV_per_atom": -0.58, "structure_is_by_analogy": true}, {"formula": "Cs2Mn3S4", "space_group": "Ibam", "share_of_atoms": 0.204, "formation_energy_eV_per_atom": -1.342, "structure_is_from": "the Materials Project"}, {"formula": "MnS2", "space_group": "P-3m1", "share_of_atoms": 0.068, "formation_energy_eV_per_atom": -0.8, "structure_is_by_analogy": true}, {"formula": "Po", "space_group": "P3_221", "share_of_atoms": 0.045, "formation_energy_eV_per_atom": -0.024, "lies_below_the_elements_reference": true, "structure_is_by_analogy": true}], "energy_above_that_mixture_meV_per_atom": -2}, "structure": {"cell": {"a": 6.756, "c": 16.561}, "sites": [["Cs", "4c", "1/3", "2/3", 0.25], ["Mn", "2b", 0, 0, 0], ["Po", "4d", "1/3", "2/3", 0], ["S", "12k", 0.3192, 0, 0.0901]], "relaxed_in": "r²SCAN+rVV10", "before_relaxation": {"source": "a guess, made by putting other elements into another crystal's structure, with its cell estimated from like compounds, by learned potentials and a fit to DFT's volumes", "space_group": "P-3c1", "cell": {"a": 7.007, "c": 16.014}, "sites": [["Cs", "4d", "1/3", "2/3", 0.2024], ["Mn", "2b", 0, 0, 0], ["Po", "4d", "1/3", "2/3", 0.4611], ["S", "12g", 0.1174, 0.3253, 0.3953]]}}, "notes_on_the_results": {"notes": ["Another state ties with parallel spins, which are shown by convention.", "The lowest orders that were compared lie within 1 meV per magnetic atom of each other, so in this method the crystal would order only below about 10 K, if at all, unless other pairs of spins couple more strongly.", "The crystal's relaxation began in space group P-3c1 with 22 atoms in the primitive cell, and ended within 0.03 Å of the higher symmetry of space group P6_3/mcm.", "Through its 6 S, Mn shares edges with 6 Po. Through its 6 S, Po shares edges with 3 Mn and 3 Po. That count leaves out Cs.", "The formation energy is relative to bcc Cs, antiferromagnetic δ-Mn (lower in r²SCAN+rVV10 than its usual form), simple cubic Po and orthorhombic S₈.", "No other structure of this formula was found to lie lower.", "The magnetic order is undecided, since the lowest states are too close to rank with confidence.", "The gap depends on the order: in r²SCAN+rVV10 and on the same k-points, another state, with opposed spins and no net moment, has a gap that is 0.09 eV wider.", "The band gap is indirect, from a point near k = (0.13, 0.13, 0) to Γ. At their nearest, the two edges' k-points lie 0.24 Å⁻¹ apart. Both edges of the gap belong to the majority spin. The least direct gap within one spin lies at Γ. Here k is in the reciprocal axes of the conventional cell."]}, "run_times": {"relaxation_and_ground_state": ["Our DFT code, r²SCAN+rVV10 single point, 8 runs (spin-polarised): from 23 s (22 atoms, 36 k-points, light settings) to 66 s (44 atoms, 18 k-points, light settings) on 16 vCPUs (Intel Xeon), summing to 5.8 min.", "Our DFT code, r²SCAN+rVV10 relaxation, 7 runs (spin-polarised): from 2.4 min (22 atoms, 36 k-points, 6 steps) to 18 min (44 atoms, 10 k-points, 16 steps) on 16 vCPUs (Intel Xeon), summing to 56 min.", "Our DFT code, r²SCAN+rVV10 single point with band energies, 4 runs (22 atoms, spin-polarised): from 39 s (9 k-points, bands at 10 k-points) to 2.2 min (72 k-points, bands at 8 k-points) on 16 vCPUs (Intel Xeon), summing to 5.2 min.", "Our DFT code, r²SCAN+rVV10+SOC single point with band energies, 2 runs (22 atoms, 9 k-points): 4.4 min (bands at 10 k-points) and 31 min (with a search for the band edges over many further k-points) on 16 vCPUs (Intel Xeon).", "Together these used 27 vCPU-hours."]}}